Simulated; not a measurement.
{"formula": "Ca2Sc2Sb2P", "space_group": "I4/mmm", "property": "orbital make-up of the electronic states", "method": {"name": "r²SCAN+rVV10, with Löwdin's projections of the states", "program": "our DFT code", "known_error": "In our tests on 61 crystals, our DFT code and VASP agreed within 0.05 eV on a centre and 1 point on a share nine times in ten, but another choice of orbitals often changes a share by 10 to 60% of itself, and typically moves a centre by 0.1 eV, or by 0.3 for an early metal's d and 0.7 for a metal's p."}, "notes": ["Our DFT code projects the states on free atoms' orbitals, made orthogonal by Löwdin's method, and our own script averages over energy, so counts and shares are approximate.", "A shell's centre is the mean energy of the middle 80% of its filled states, over all its element's atoms, and its marks are the means around their 10% and 90% points. Its count includes its share of the bonds, so a formally empty shell has one too.", "Energies are from the Fermi level, and states are counted down to −17 eV. A shell may have gaps between its marks, so its centre is a mean and needn't be a level. Weight in a distant band can pull a mark far out, and the centre too.", "Densities of states are of both spins, and are converged to about 5%, except beside narrow peaks and in dips. Those at the Fermi level are averaged over about 0.1 eV, so beside a steep edge they take in its tail.", "The rest of the states lies in shells that aren't named, such as most elements' outer s, or in no orbital, as between the atoms. Most metals' empty p shells aren't projected on, so their neighbours' counts and shares take in part of that weight.", "The empty d shell of Ca is projected on for the shares, and not for the counts.", "The d shells of Ca and Sc are wide enough to take in part of the neighbours' states, so their weight in the filled states and at the Fermi level can be too high.", "These states are calculated without spin–orbit coupling, which would split Sb 5p."], "values": {"filled_shells": {"Sc 3d": {"electrons_per_atom": 1.9, "centre_eV": -2.93, "lower_mark_eV": null, "upper_mark_eV": -0.2}, "Sb 5s": {"electrons_per_atom": 1.7, "centre_eV": -9.81, "lower_mark_eV": -10.0, "upper_mark_eV": -8.9}, "Sb 5p": {"electrons_per_atom": 4.5, "centre_eV": -2.93, "lower_mark_eV": -4.4, "upper_mark_eV": -1.9}, "P 3p": {"electrons_per_atom": 4.2, "centre_eV": -3.96, "lower_mark_eV": -5.1, "upper_mark_eV": -2.3}}, "states_at_the_fermi_level_per_eV_per_atom": 0.6, "mean_states_per_eV_per_atom_in_ranges_from_the_fermi_level": {"−1.5 to 0 eV": 0.13, "−0.3 to 0 eV": 0.34, "0 to 0.3 eV": 0.93, "0 to 1.5 eV": 0.96}, "shares_at_the_fermi_level_percent": {"Sc 3d": 65, "Ca 3d": 19, "Sb 5p": 3, "P 3p": 2, "the rest": 10}, "states_at_the_fermi_level_per_eV_per_atom_of_its_element": {"Ca 3d": 0.4, "Sc 3d": 1.36, "Sb 5s": 0.008, "Sb 5p": 0.063, "P 3p": 0.081}}, "structure": {"cell": {"a": 4.862, "c": 16.007}, "sites": [["Ca", "4e", 0, 0, 0.1732], ["Sc", "4c", 0, 0.5, 0], ["Sb", "4e", 0, 0, 0.3704], ["P", "2a", 0, 0, 0]], "relaxed_in": "r²SCAN+rVV10", "starting_structure": "a calculated one from the Alexandria database"}, "ground_state": {"method": "r²SCAN+rVV10", "program": "our DFT code", "energy_above_hull_meV_per_atom": 98, "magnetic_order": "none"}, "notes_on_the_results": {"notes": ["Part of Sc 3d lies far down, among the s bands, which pull its lower mark down to −7.3 eV, so that isn't given as a value.", "Within 1.5 eV of the Fermi level the density of states, per eV and atom and averaged over about 0.1 eV, is highest (1.23) at +0.30 eV. It stays above half of that from +0.03 to +1.08 eV. Within 1.5 eV of the Fermi level it is lowest (0.024) at −0.85 eV."]}, "run_times": {"this_property": ["Our DFT code, r²SCAN+rVV10 single point with density of states, 2 runs (7 atoms, 8×8×8 k-mesh, 14×14×14 k-mesh for the density of states): 17 to 20 s each on 16 vCPUs (AMD EPYC).", "Of these, the runs added for the analysis of the shells (methods run: r²SCAN+rVV10) used 4.5 vCPU-minutes.", "Of these, the runs added for the analysis of the Fermi level (methods run: r²SCAN+rVV10) used 5.3 vCPU-minutes.", "A calculation may also rest on runs that weren't added for it."]}}